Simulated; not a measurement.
{"formula": "CuGaSe2", "space_group": "I-42d", "property": "relaxed structure and ground state", "method": {"name": "PBEsol", "program": "dft", "in_general": "The crystal is relaxed with density functional theory in a plane-wave PAW code, using PBEsol, a GGA functional, with spin. DFT starts from a learned potential's guess (PET-MAD or PET-OMat) where that lies near the starting structure, and from the starting structure too where the guess goes far. A few collinear magnetic orders are tried wherever a moment survives, and the relaxation keeps the starting symmetry unless such an order lowers it. All this is at 0 K, for perfectly ordered crystals, without zero-point energy, spin–orbit coupling, a Hubbard U or long-range dispersion forces."}, "structure": {"cell": {"a": 5.57, "c": 11.073}, "sites": [["Cu", "4a", 0, 0, 0], ["Ga", "4b", 0, 0, 0.5], ["Se", "8d", 0.2418, 0.25, 0.125]], "relaxed_in": "PBEsol", "starting_structure": "a measured one from the Crystallography Open Database", "before_relaxation": {"space_group": "I-42d", "cell": {"a": 5.619, "c": 11.026}, "sites": [["Cu", "4a", 0, 0, 0], ["Ga", "4b", 0, 0, 0.5], ["Se", "8d", 0.2506, 0.25, 0.125]]}}, "values": {"volume_Å3_per_atom": 21.47, "density_g_per_cm3": 5.63, "formation_energy_eV_per_atom": -0.456, "band_gap_eV": 0.12, "least_direct_gap_eV": 0.12, "magnetic_order": "none"}, "measured": ["Measured at 293 K: a = 5.619 Å and c = 11.026 Å (Souilah et al., Journal of Solid State Chemistry, 2010; COD 1563485). The relaxed volume is 1.3% smaller. In the measured cell, the relaxed fractional coordinates put every atom within 0.05 Å of its measured place."], "notes_on_the_results": {"notes": ["Relaxed CuGaSe₂: space group I-42d, 8 atoms in the primitive cell, 21.47 Å³ per atom, 5.63 g/cm³", "Neighbours: Cu has 4 Se at 2.38 Å [CuSe₄ tetrahedron]. Ga has 4 Se at 2.43 Å [GaSe₄ tetrahedron]. Se has 2 Cu at 2.38 Å and 2 Ga at 2.43 Å. The shortest Cu–Cu distance is 3.93 Å, Cu–Ga 3.93 Å and Ga–Ga 3.93 Å.", "Formation energy: −0.456 eV per atom, from fcc Cu (space group Fm-3m), α-Ga (space group Cmce) and trigonal Se (space group P3_121).", "Magnetism: no moments survive from a start with parallel spins.", "Band gap (PBEsol): 0.12 eV, direct, at Γ."]}, "run_times": {"this_calculation": ["PBEsol single point, 5 runs (8 atoms): from 3 s (75 k-points, light settings) to 20 s (75 k-points, spin-polarised, light settings) on 4 vCPUs (Intel Xeon), summing to 54 s.", "PBEsol relaxation (8 atoms, 245 k-points, 5 steps): 40 s on 4 vCPUs (Intel Xeon).", "PBEsol single point with band energies, 3 runs (8 atoms, 147 k-points): from 6 s (bands at 3 k-points) to 19 s (bands at 90 k-points) on 4 vCPUs (Intel Xeon), summing to 33 s.", "Together these used 8.5 vCPU-minutes."]}}